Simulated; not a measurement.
{"material": "ZnS with Ca on 16.7% of the cation sites, stress-free", "series": ["Wurtzites with 8 Ca on cation sites, in a cell of 48 formula units, stress-free: the host changes", "ZnS with 8 X on cation sites, in a cell of 48 formula units, stress-free: the element X changes", "ZnS with n Ca on cation sites, in a cell of 48 formula units, stress-free: the number n changes"], "method": "Plane-wave PAW DFT in our DFT code, with static nuclei, in a neutral periodic cell of 48 formula units, Zn40Ca8S48. Structures were searched with the learned potential PET-MAD, which also proposed the steps, and relaxed on r²SCAN+rVV10's forces at the k-point (¼, ¼, ¼). Values in r²SCAN, PBEsol and LDA are each relaxed again in that functional, on its own lattice, and HSE06's are single points on the r²SCAN+rVV10 structures. Energies, gaps and charges are taken on four k-points that include Γ, after a search for lower electronic states, which also tries spin in the main method, and in the others if the gap is narrow. A gap is between the last filled and the first empty level there, a defect's included. The smooth cutoff is centred at 570 eV, or 510 eV in HSE06. The cell's size and c/a are free, and it keeps its hexagonal or cubic shape. The cations are in one fixed quasi-random arrangement. Coordinations are Hoppe's effective ones, with their weighted bond lengths. The layered structure is the wurtzite's own cell, relaxed with each column's mean buckling held at zero, so it needn't be a minimum. Rock salt and zinc blende have a quasi-random arrangement of their own. Two cells' levels are lined up by the mean electrostatic potential at their S atoms. There is no vibrational, surface or interface energy.", "known_errors": ["The checks against measurements give mean differences, for r²SCAN+rVV10 unless another method is named. Our marks were set beforehand. A value's is in brackets, and changes between compositions or stresses have to be within 50% of their size, with 80% going the right way.", "The lattice constant a, against AlScN and GaScN films: 0.8% off on 13 values (mark 1%); the changes are 31% off; 9 of 9 go the right way. This met our marks.", "The ratio c/a, against AlScN, AlBN, GaScN and ZnMgO films: 0.9% off on 20 values (mark 1.5%); the changes are 33% off; 12 of 12 go the right way. This met our marks.", "The HSE06 gap, against AlScN, AlBN, AlYN and ZnMgO films: 12% off on 13 values (mark 10%); the changes are 39% off; 7 of 8 go the right way. This missed our marks.", "The dopant's share past which rock salt is lower than wurtzite, against where it first appears in films: 33% off on 4 values (mark 25%). This missed our marks. It's 49% against 35 to 40% in AlScN, 37% against 58% in ZnMgO, and 19% against 30% in AlCrN.", "Other dopants weren't checked, nor the effects of vacancies or strain.", "VASP's r²SCAN+rVV10 differs by 1% on 7 energies (of 339 meV per formula unit on average).", "In undoped crystals, on 33 energies (of 350 meV per formula unit on average), the differences from the RPA are 3% for r²SCAN+rVV10, 5% for r²SCAN, 9% for PBEsol, 6% for LDA and 4% for HSE06.", "A doped cell's stress-free phases are searched twice, the second time harder. So a lower form may remain.", "Another quasi-random arrangement of the dopants changed 36 energies between phases by 5% on average, and 27 meV per formula unit at most."], "energy_over_the_wurtzite_phase_meV_per_formula_unit": {"layered hexagonal (held flat)": {"r²SCAN+rVV10": 238.6, "r²SCAN": 241.4, "PBEsol": 230.1, "LDA": 239.1, "HSE06": 235.7, "methods_agree_on_the_sign": "yes"}, "zinc blende": {"r²SCAN+rVV10": 10.0, "r²SCAN": 9.8, "PBEsol": 8.7, "LDA": 7.9, "HSE06": 11.8, "methods_agree_on_the_sign": "yes"}}, "lowest_of_these": {"r²SCAN+rVV10": "wurtzite", "r²SCAN": "wurtzite", "PBEsol": "wurtzite", "LDA": "wurtzite", "HSE06": "wurtzite"}, "changes": {"from": "ZnS, stress-free", "the layered hexagonal (held flat) phase's energy over the wurtzite phase's, in meV per formula unit": {"r²SCAN+rVV10": -111.1, "r²SCAN": -107.5, "PBEsol": -111.1, "LDA": -122.5, "HSE06": -99.4, "methods_agree_on_the_sign": "yes"}, "the zinc blende phase's energy over the wurtzite phase's, in meV per formula unit": {"r²SCAN+rVV10": 15.8, "r²SCAN": 15.1, "PBEsol": 14.3, "LDA": 14.8, "HSE06": 15.0, "methods_agree_on_the_sign": "yes"}, "the wurtzite phase's gap, in eV": {"r²SCAN+rVV10": -0.02, "r²SCAN": 0.0, "PBEsol": 0.04, "LDA": 0.02, "HSE06": -0.04, "methods_agree_on_the_sign": "no"}, "the wurtzite phase's last filled and first empty levels, in eV": {"HSE06": [-0.4, -0.43]}}, "phases": {"wurtzite": {"search": "PET-MAD relaxed 51 starts, of which 51 kept this phase, and r²SCAN+rVV10 refined 2.", "r²SCAN+rVV10": {"a_A": 3.918, "c_A": 6.267, "c_over_a": 1.599, "mean_u": 0.3812, "least_and_most_buckling_of_a_column_A": [0.39, 0.84], "volume_per_cation_site_A3": 41.66, "by_element": {"Zn": {"coordination": 4.0, "bond_A": 2.341, "bader_charge_e": 0.97}, "Ca": {"coordination": 4.1, "bond_A": 2.669, "bader_charge_e": 1.51}, "S": {"coordination": 3.7, "bond_A": 2.364, "bader_charge_e": -1.06}}}, "r²SCAN": {"a_A": 3.933, "c_A": 6.304}, "PBEsol": {"a_A": 3.903, "c_A": 6.259}, "LDA": {"a_A": 3.86, "c_A": 6.175}, "gap_eV": {"r²SCAN+rVV10": 2.76, "r²SCAN": 2.78, "PBEsol": 2.2, "LDA": 2.21, "HSE06": 3.46}}, "layered hexagonal (held flat)": {"r²SCAN+rVV10": {"a_A": 4.069, "c_A": 5.748, "c_over_a": 1.413, "mean_u": 0.5, "least_and_most_buckling_of_a_column_A": [0.0, 0.0], "volume_per_cation_site_A3": 41.21, "by_element": {"Zn": {"coordination": 3.5, "bond_A": 2.332, "bader_charge_e": 1.0}, "Ca": {"coordination": 4.8, "bond_A": 2.693, "bader_charge_e": 1.5}, "S": {"coordination": 3.5, "bond_A": 2.368, "bader_charge_e": -1.08}}}, "r²SCAN": {"a_A": 4.065, "c_A": 5.887}, "PBEsol": {"a_A": 4.073, "c_A": 5.632}, "LDA": {"a_A": 4.032, "c_A": 5.547}, "gap_eV": {"r²SCAN+rVV10": 1.94, "r²SCAN": 2.02, "PBEsol": 1.36, "LDA": 1.27, "HSE06": 2.62}, "last_filled_and_first_empty_levels'_shifts_from_the_wurtzite_phase_eV": {"HSE06": [0.33, -0.5]}}, "rock salt": {"search": "PET-MAD relaxed 27 starts, of which 0 kept this phase, and r²SCAN+rVV10 refined 2.", "not_found": "In r²SCAN+rVV10 it distorted past our own limit of 0.40 Å rms. It ended 0.43 Å rms from that lattice's sites. That end lies at +312.7 meV per formula unit from the wurtzite phase."}, "zinc blende": {"search": "PET-MAD relaxed 51 starts, of which 51 kept this phase, and r²SCAN+rVV10 refined 2.", "r²SCAN+rVV10": {"a_A": 5.502, "volume_per_cation_site_A3": 41.65, "by_element": {"Zn": {"coordination": 4.0, "bond_A": 2.34, "bader_charge_e": 0.96}, "Ca": {"coordination": 4.0, "bond_A": 2.66, "bader_charge_e": 1.51}, "S": {"coordination": 3.8, "bond_A": 2.364, "bader_charge_e": -1.05}}}, "r²SCAN": {"a_A": 5.529}, "PBEsol": {"a_A": 5.488}, "LDA": {"a_A": 5.415}, "gap_eV": {"r²SCAN+rVV10": 2.73, "r²SCAN": 2.76, "PBEsol": 2.18, "LDA": 2.17, "HSE06": 3.44}, "last_filled_and_first_empty_levels'_shifts_from_the_wurtzite_phase_eV": {"HSE06": [-0.02, -0.04]}}}, "r²SCAN+rVV10_structure_of_the_wurtzite_phase": {"cell_A": [[11.754, 0.0, 0.0], [0.0, 13.573, 0.0], [0.0, 0.0, 12.533]], "fractional_positions": {"Zn": "0.0019 0.0011 0.0016; 0.1629 0.2459 0.9971; 0.9962 0.1643 0.2527; 0.1625 0.4049 0.2494; 0.9913 0.0005 0.5020; 0.1548 0.2501 0.5043; 0.9960 0.1678 0.7508; 0.1645 0.4103 0.7509; 0.0109 0.5035 0.9951; 0.1543 0.7573 0.0038; 0.0029 0.6786 0.2557; 0.1590 0.9317 0.2518; 0.9913 0.5021 0.5099; 0.1595 0.7539 0.4985; 0.9970 0.6675 0.7483; 0.1566 0.9212 0.7528; 0.3265 0.0008 0.0060; 0.4979 0.2548 0.0034; 0.3286 0.1756 0.2451; 0.5166 0.3941 0.2593; 0.5085 0.2417 0.4973; 0.3254 0.1565 0.7555; 0.3302 0.4850 0.0186; 0.4983 0.7499 0.0019; 0.5040 0.9302 0.2556; 0.5038 0.7519 0.5051; 0.4962 0.9194 0.7474; 0.8367 0.2527 0.9988; 0.6713 0.1592 0.2549; 0.6763 0.9981 0.5070; 0.8346 0.2505 0.5049; 0.6714 0.1649 0.7465; 0.8418 0.4183 0.7578; 0.6644 0.4975 0.9979; 0.8410 0.7469 0.9993; 0.8375 0.9200 0.2542; 0.6793 0.5023 0.5157; 0.8344 0.7497 0.5051; 0.6753 0.6749 0.7564; 0.8415 0.9149 0.7494", "Ca": "0.3327 0.0106 0.4833; 0.5027 0.4019 0.7334; 0.3186 0.6638 0.2175; 0.3285 0.4930 0.4618; 0.3266 0.6689 0.7629; 0.6640 0.0023 0.9820; 0.8598 0.4192 0.2429; 0.6638 0.6697 0.2484", "S": "0.9957 0.0061 0.1876; 0.1575 0.2453 0.1839; 0.9949 0.1636 0.4402; 0.1291 0.4048 0.4311; 0.9966 0.0058 0.6883; 0.1637 0.2449 0.6912; 0.9977 0.1655 0.9373; 0.1690 0.4109 0.9396; 0.0405 0.5235 0.1774; 0.1433 0.7765 0.1850; 0.9966 0.6643 0.4414; 0.1437 0.9145 0.4344; 0.0031 0.5004 0.6955; 0.1460 0.7623 0.6841; 0.0028 0.6655 0.9342; 0.1645 0.9199 0.9403; 0.3311 0.0079 0.1975; 0.5054 0.2367 0.1892; 0.3291 0.2010 0.4281; 0.5317 0.4052 0.4470; 0.3251 0.9946 0.6965; 0.4959 0.2134 0.6788; 0.3330 0.1663 0.9431; 0.4946 0.4185 0.9479; 0.3424 0.4662 0.2093; 0.4953 0.7768 0.1819; 0.3322 0.6899 0.4377; 0.5222 0.9125 0.4396; 0.3143 0.4917 0.6760; 0.5157 0.7571 0.6908; 0.3248 0.6573 0.9803; 0.4734 0.9065 0.9318; 0.6721 0.9991 0.1963; 0.8321 0.2340 0.1835; 0.6745 0.1611 0.4421; 0.8329 0.4156 0.4546; 0.6720 0.9972 0.6982; 0.8335 0.2535 0.6922; 0.6660 0.1929 0.9294; 0.8406 0.4208 0.9472; 0.6581 0.4860 0.1818; 0.8483 0.7604 0.1840; 0.6688 0.6642 0.4590; 0.8339 0.9130 0.4419; 0.6871 0.5110 0.7005; 0.8369 0.7525 0.6911; 0.6672 0.6677 0.9457; 0.8539 0.9065 0.9334"}}, "run_times": ["one phase's search with PET-MAD, and its r²SCAN+rVV10 relaxations in our DFT code, 6 runs (96 atoms): 143 to 819 s each on 8 vCPUs (AMD EPYC 9755, Intel Xeon).", "one route's r²SCAN+rVV10 relaxations and elastic bands in our DFT code, with starts and steps from PET-MAD (96 atoms): 938 s on 8 vCPUs (AMD EPYC 9755).", "r²SCAN+rVV10 single points in our DFT code, with a search for lower electronic states and Bader charges (96 atoms): 1,111 s on 8 vCPUs (AMD EPYC 9755).", "the phases, bands and saddle relaxed again in r²SCAN, in our DFT code, with steps from PET-MAD (96 atoms): 1,460 s on 8 vCPUs (AMD EPYC 9755).", "r²SCAN single points in our DFT code, with a search for lower electronic states (96 atoms): 151 s on 8 vCPUs (AMD EPYC 9755).", "the phases, bands and saddle relaxed again in PBEsol, in our DFT code, with steps from PET-MAD (96 atoms): 856 s on 8 vCPUs (AMD EPYC 9755).", "PBEsol single points in our DFT code, with a search for lower electronic states (96 atoms): 147 s on 8 vCPUs (AMD EPYC 9755).", "the phases, bands and saddle relaxed again in LDA, in our DFT code, with steps from PET-MAD (96 atoms): 957 s on 8 vCPUs (AMD EPYC 9755).", "LDA single points in our DFT code, with a search for lower electronic states (96 atoms): 173 s on 8 vCPUs (AMD EPYC 9755).", "HSE06 single points in our DFT code, with a search for lower electronic states (96 atoms): 48 s on one H100."]}